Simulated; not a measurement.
{"formula": "ZrPtCu4", "space_group": "F-43m", "property": "electron–phonon coupling and superconductivity", "method": {"name": "Harmonic phonons and their coupling to the electrons by linear response in r²SCAN, without spin–orbit coupling, and then the isotropic Eliashberg equations, with an assumed μ* of 0.13, the conventional value (arXiv:cond-mat/9604124), which we take at the phonons' root mean square energy", "program": "dft", "known_error": "In our tests on 39 superconductors it gave 0.3 to 5.5 times the measured transition temperature, and typically 1.3 times, on 20 its λ was typically 1.5 times the value inferred from experiment, and a few metals that hardly superconduct, or don't, got transitions of up to 12 K."}, "notes": ["The mesh of phonons stands for a supercell 12 Å wide. The electrons' smearing of 0.4 eV, with which the phonons were calculated, can hide a weak charge-density wave. For the sums over the Fermi surface, the phonons and their coupling were interpolated onto a much denser mesh.", "Spin–orbit coupling is left out, which may matter with Pt.", "A transition temperature of zero means that none was found down to 0.1 K."], "caution": "Some of these results are doubtful; see the notes after them.", "values": {"electron_phonon_coupling_lambda": 0.13, "lambda_by_the_element_that_moves": {"Zr": 0.02, "Pt": 0.03, "Cu": 0.08}, "three_lowest_branches_share_of_lambda_percent": 23, "most_strongly_coupled_share_of_the_zone_that_gives_half_of_lambda_percent": 26, "superconducting_temperature_K": 0.0, "superconducting_temperature_at_other_mu_star_K": {"0.10": 0, "0.16": 0}, "superconducting_temperature_anisotropic_K": 0.0, "sommerfeld_coefficient_with_phonon_enhancement_mJ_per_K2_per_mol_of_formula_units": 3.3, "states_of_both_spins_at_fermi_level_per_eV_per_atom": 0.21, "plasma_energy_eV": 2.6, "root_mean_square_fermi_speed_1e6_m_per_s": 0.41, "coupling_weighted_logarithmic_mean_phonon_energy_meV": 14, "coupling_weighted_root_mean_square_phonon_energy_meV": 17, "lambda_times_mean_square_phonon_energy_meV2": 38, "phonon_energy_below_which_half_of_lambda_lies_meV": 14, "highest_phonon_energy_meV": 43}, "structure": {"cell": {"a": 6.852}, "sites": [["Zr", "4a", 0, 0, 0], ["Pt", "4c", 0.25, 0.25, 0.25], ["Cu", "16e", 0.6244, 0.6244, 0.6244]], "relaxed_in": "r²SCAN", "starting_structure": "a calculated one, made by putting other elements into a structure from the Materials Project or the Crystallography Open Database and relaxing it with the learned potential PET-OMat"}, "ground_state": {"method": "r²SCAN", "program": "dft", "energy_above_hull_meV_per_atom": 0, "magnetic_order": "none"}, "notes_on_the_results": {"notes": ["The density of states is averaged over much less than 0.1 eV, and a mean over that range differs from it.", "With an eighth of the points on the mesh for the Fermi surface, λ comes out within 1%. The full mesh's density of states is within 3% of the converged one. The phonons' own mesh wasn't refined. At q = (0.5, 0.5, 0.5) in the reciprocal axes of the cell that is given, where a distortion would double the primitive cell, the phonons are merely interpolated, so an instability there could be missed."]}, "run_times": {"this_property": ["r²SCAN single point, 2 runs (6 atoms): 4 s (5×5×5 k-mesh) and 7 s (10×10×10 k-mesh) on 4 vCPUs (Intel Xeon).", "r²SCAN relaxation (6 atoms, 8×8×8 k-mesh, 2 steps): 8 s on 4 vCPUs (Intel Xeon).", "r²SCAN DFPT electron–phonon coupling with its ground state, Boltzmann resistivity and Eliashberg equations (6 atoms, 432 k-points, 16-point q-mesh, 8,192-point fine k- and q-mesh): 23 min on 16 vCPUs (Intel Xeon).", "Together these used 6.2 vCPU-hours."]}}